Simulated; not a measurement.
{"formula": "Ir5Sn6Bi", "space_group": "I4mm", "property": "relaxed structure and formation energy", "method": {"name": "r²SCAN", "program": "dft", "known_error": "On alloys and other crystals with few anions or none in our tests, it missed measured formation enthalpies by 0.05 eV per atom and volumes by 1.5% on average. Its competing phases and elements may have used any of our builds. Put on one zero, their energies agreed within 0.13 meV per atom in nine of ten, but about one magnetic run in fifty ended in another state."}, "notes": ["A learned potential took the relaxation's first steps, and DFT finished it. No distortion of lower symmetry was looked for, except any that an order of spins or orbitals brings, so the crystal may be unstable against one.", "The values with spin–orbit coupling rest on a further run, with no atom moved. All the others leave it out. In our tests on four compounds of Pb, formation energies lay 0.12 eV per atom below measured enthalpies on average without the coupling, and 0.03 below with it.", "The hull is built from a list of measured and predicted phases of these elements, in the same method. Most of those were relaxed by a learned potential and then loosely by DFT, which in a few left the potential's cell as it was.", "In our tests the cohesive energies of 22 transition metals missed by 0.4 eV per atom on average, and a compound carries its elements' errors in proportion.", "Without spin–orbit coupling, which lowers free atoms of Tl, Pb, Bi and Po, the cohesive energy is too high.", "The states at the Fermi level are averaged over about 0.1 eV.", "A label such as Ir1 counts that element's sites, in the structure's order.", "The formation energy is relative to fcc Ir, grey Sn and rhombohedral Bi.", "Our list of phases has no other structure of this formula, so none was compared.", "r²SCAN puts grey tin, the reference for Sn, about 0.1 eV per atom too far below white tin, the metal (against the real difference in Mehl et al., arXiv:2010.07168). So a metal's formation energy can be about 0.1 eV too high for each Sn atom, as our fit to measured intermetallics also finds, with a wide scatter. That changes its energy above the hull only where elemental Sn is a competing phase."], "structure": {"cell": {"a": 8.615, "c": 6.569}, "sites": [["Ir", "2a", 0, 0, 0], ["Ir", "8d", 0.248, 0, 0.3143], ["Sn", "4b", 0, 0.5, 0.0739], ["Sn", "8c", 0.2154, 0.2154, 0.9893], ["Bi", "2a", 0, 0, 0.5916]], "relaxed_in": "r²SCAN", "before_relaxation": {"source": "a calculated one, made by putting other elements into a structure from the Materials Project or the Crystallography Open Database and relaxing it with the learned potential PET-OMat", "space_group": "I4mm", "cell": {"a": 8.717, "c": 6.576}, "sites": [["Ir", "2a", 0, 0, 0], ["Ir", "8d", 0.2465, 0, 0.3147], ["Sn", "4b", 0, 0.5, 0.0786], ["Sn", "8c", 0.2141, 0.2141, 0.9798], ["Bi", "2a", 0, 0, 0.5913]]}}, "values": {"formation_energy_eV_per_atom": -0.215, "energy_above_hull_meV_per_atom": 32, "cohesive_energy_eV_per_atom": 5.0, "band_gap_eV": 0.0, "states_at_fermi_level_per_eV_per_atom": 0.14, "unenhanced_sommerfeld_coefficient_mJ_per_K2_per_mol_of_atoms": 0.33, "density_g_per_cm3": 12.82, "volume_Å3_per_atom": 20.32, "magnetic_order": "none", "formation_energy_with_spin_orbit_eV_per_atom": -0.181, "band_gap_with_spin_orbit_eV": 0.0, "states_at_fermi_level_with_spin_orbit_per_eV_per_atom": 0.11, "dimensions_of_bonding": 3, "is_polar": true, "nearest_neighbours_Å": {"Ir–Sn": 2.63, "Ir–Bi": 2.68}, "neighbours": {"Ir1": "4 Sn at 2.63 Å, 1 Bi at 2.68 Å and 4 Ir at 2.97 Å", "Ir2": "6 Sn at 2.69 to 2.84 Å, 1 Bi at 2.81 Å and 3 Ir (1 at 2.97 and 2 at 3.02 Å)", "Sn1": "4 Ir (2 at 2.69 and 2 at 2.76 Å) and 6 Sn (4 at 3.12 and 2 at 3.28 Å)", "Sn2": "5 Ir (1 at 2.63, 2 at 2.73 and 2 at 2.84 Å) and 4 Sn (2 at 3.12 and 2 at 3.39 Å)", "Bi": "5 Ir (1 at 2.68 and 4 at 2.81 Å)"}, "shortest_distances_of_other_pairs_Å": {"Sn–Bi": 3.53}, "lowest_mixture_of_other_formulas": [{"formula": "IrSn", "space_group": "P6_3/mmc", "share_of_atoms": 0.556, "formation_energy_eV_per_atom": -0.253, "structure_is_from": "the Materials Project"}, {"formula": "IrSn2", "space_group": "Fm-3m", "share_of_atoms": 0.333, "formation_energy_eV_per_atom": -0.298, "structure_is_from": "the Materials Project"}, {"formula": "IrBi3", "space_group": "Im-3", "share_of_atoms": 0.111, "formation_energy_eV_per_atom": -0.063, "structure_is_by_analogy": true}], "energy_above_that_mixture_meV_per_atom": 32}, "notes_on_the_results": {"notes": ["No lower state came from starting with parallel spins.", "It has no gap, as the valence and conduction bands overlap, by at least 0.58 eV.", "With spin–orbit coupling it has no gap, as the valence and conduction bands overlap by at least 0.59 eV. Without it there is none, as they overlap by at least 0.58 eV. The two overlaps come from different k-points, so a change in them needn't all be the coupling's."]}, "run_times": {"relaxation_and_ground_state": ["r²SCAN single point, 5 runs (12 atoms): from 13 s (45 k-points, spin-polarised) to 25 s (360 k-points) on 4 vCPUs (AMD EPYC), summing to 1.7 min.", "r²SCAN relaxation (12 atoms, 192 k-points, 6 steps): 14 s on 16 vCPUs (AMD EPYC).", "r²SCAN single point with band energies, 2 runs (12 atoms, 192 k-points): 17 s (bands at 94 k-points) and 36 s (bands at 351 k-points) on 16 vCPUs (AMD EPYC).", "r²SCAN single point with band energies, 2 runs (12 atoms, 192 k-points): 25 s (bands at 14 k-points) and 26 s (bands at 12 k-points) on 4 vCPUs (AMD EPYC).", "r²SCAN single point with density of states (12 atoms, 5×5×5 k-mesh, 10×10×10 k-mesh for the density of states): 16 s on 16 vCPUs (AMD EPYC).", "r²SCAN+SOC single point with density of states (12 atoms, 5×5×5 k-mesh, 10×10×10 k-mesh for the density of states): 42 s on 16 vCPUs (AMD EPYC).", "r²SCAN+SOC single point with band energies (12 atoms, 5×5×5 k-mesh, bands at 10 k-points): 22 s on 16 vCPUs (AMD EPYC).", "Together these used 49 vCPU-minutes."]}}